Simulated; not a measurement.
{"series": "recombinative desorption, as the face changes (reaction: I* + H* → HI(g); crystal: Ge; cover of the other sites: H)", "what_changes": "the face", "about": "These values are gathered from the members' own records, and the series may have further members that aren't given here. A pair of members is compared in the methods that have both. The methods disagree on it if two put it in opposite orders, each by more than any stated margin, and it's otherwise too close to tell if one is within that margin. Signs are counted likewise. A percentage is null where the mean size is within the margin. Agreement between methods doesn't show that they're right.", "quantities": [{"quantity": "the largest rise on the whole way from the reactants to the products, any desorption included, in eV", "methods_and_checks": [{"for": ["(001)-2×1, at the two atoms of one dimer (Ge–I and Ge–H)", "(110), at two bonded surface atoms (Ge–I and Ge–H)"], "about": "Plane-wave PAW DFT on slabs in the DFT code, with no zero-point terms. A learned potential proposed the structures, r²SCAN+rVV10 converged them, and any other method is a single point on those. This sort of step missed our check against measurements. Against 6 measured barriers to the desorption of H₂ from Si, Ge and diamond, and of HCl and HBr from Ge, with zero-point terms added and the lowest of our mechanisms for each, r²SCAN+rVV10 was off by 0.33 eV on average (15% of their mean size), and too high in 4. On the same structures the error was 0.34 eV (15%) in HSE06-D3(BJ), 0.43 eV (19%) in rev-vdW-DF2, 0.49 eV (21%) in RPBE. Of 8 differences over 0.3 eV between those cases, r²SCAN+rVV10 had the right sign in 8, and was off by 0.63 eV (39%) on average. Most of the references rest on desorption peaks with an assumed prefactor, and are uncertain by about 15%. The largest misses, on diamond, are each for one mechanism. RPBE has no dispersion term, so can put a state that dispersion binds, as it does a large adsorbed molecule, far too high. The methods' agreement is therefore also counted without it. A value “on a cluster” is a hybrid's on the slab, corrected to the named method on a cluster that is cut from it, and so isn't independent of that hybrid's."}, {"for": ["(111), at two neighbouring top atoms (Ge–I and Ge–H)"], "about": "Plane-wave PAW DFT on slabs in the DFT code, with no zero-point terms. A learned potential proposed the structures, r²SCAN+rVV10 converged them, and any other method is a single point on those. This sort of step missed our check against measurements. Against 6 measured barriers to the desorption of H₂ from Si, Ge and diamond, and of HCl and HBr from Ge, with zero-point terms added and the lowest of our mechanisms for each, r²SCAN+rVV10 was off by 0.33 eV on average (15% of their mean size), and too high in 4. On the same structures the error was 0.34 eV (15%) in HSE06-D3(BJ), 0.43 eV (19%) in rev-vdW-DF2, 0.49 eV (21%) in RPBE. Of 8 differences over 0.3 eV between those cases, r²SCAN+rVV10 had the right sign in 8, and was off by 0.63 eV (39%) on average. Most of the references rest on desorption peaks with an assumed prefactor, and are uncertain by about 15%. The largest misses, on diamond, are each for one mechanism. RPBE has no dispersion term, so can put a state that dispersion binds, as it does a large adsorbed molecule, far too high. The methods' agreement is therefore also counted without it."}], "members": [{"member": "(001)-2×1, at the two atoms of one dimer (Ge–I and Ge–H)", "note": "No saddle was found.", "r²SCAN+rVV10": 2.43, "HSE06-D3(BJ)": 2.51, "rev-vdW-DF2": 2.02, "RPBE": 1.67, "ωB97M-V on a cluster": 2.51}, {"member": "(110), at two bonded surface atoms (Ge–I and Ge–H)", "r²SCAN+rVV10": 2.4, "CCSD(T) on a cluster": 2.5, "HSE06-D3(BJ)": 2.52, "rev-vdW-DF2": 1.96, "RPBE": 1.68, "ωB97M-V on a cluster": 2.52}, {"member": "(111), at two neighbouring top atoms (Ge–I and Ge–H)", "note": "No saddle was found.", "r²SCAN+rVV10": 2.73, "HSE06-D3(BJ)": 2.86, "rev-vdW-DF2": 2.26, "RPBE": 1.87}], "agreement": {"margin": 0.03, "all methods but RPBE and ωB97M-V on a cluster and CCSD(T) on a cluster": {"on_each_member's_sign": {"agree": 3, "disagree": 0}, "on_each_pair's_order": {"agree": 2, "disagree": 0, "too_close_to_tell": 1}}, "all methods": {"on_each_member's_sign": {"agree": 3, "disagree": 0}, "on_each_pair's_order": {"agree": 2, "disagree": 0, "too_close_to_tell": 1}}, "HSE06-D3(BJ) against r²SCAN+rVV10": {"on_each_member's_sign": {"agree": 3, "disagree": 0}, "on_each_pair's_order": {"agree": 2, "disagree": 0, "too_close_to_tell": 1}, "mean_difference": 0.11, "mean_absolute_difference_as_percent_of_the_mean_size": 4.4, "mean_absolute_difference_in_changes_between_members_as_percent_of_their_mean_size": 15.2}, "rev-vdW-DF2 against r²SCAN+rVV10": {"on_each_member's_sign": {"agree": 3, "disagree": 0}, "on_each_pair's_order": {"agree": 2, "disagree": 0, "too_close_to_tell": 1}, "mean_difference": -0.44, "mean_absolute_difference_as_percent_of_the_mean_size": 17.5, "mean_absolute_difference_in_changes_between_members_as_percent_of_their_mean_size": 18.2}, "RPBE against r²SCAN+rVV10": {"on_each_member's_sign": {"agree": 3, "disagree": 0}, "on_each_pair's_order": {"agree": 2, "disagree": 0, "too_close_to_tell": 1}, "mean_difference": -0.78, "mean_absolute_difference_as_percent_of_the_mean_size": 31.0, "mean_absolute_difference_in_changes_between_members_as_percent_of_their_mean_size": 42.4}, "ωB97M-V on a cluster against r²SCAN+rVV10": {"on_each_member's_sign": {"agree": 2, "disagree": 0}, "on_each_pair's_order": {"agree": 0, "disagree": 0, "too_close_to_tell": 1}, "mean_difference": 0.1, "mean_absolute_difference_as_percent_of_the_mean_size": 4.1, "mean_absolute_difference_in_changes_between_members_as_percent_of_their_mean_size": 133.3}}}, {"quantity": "the reaction energy, in eV", "methods_and_checks": [{"for": ["(001)-2×1, at the two atoms of one dimer (Ge–I and Ge–H)", "(110), at two bonded surface atoms (Ge–I and Ge–H)"], "about": "Plane-wave PAW DFT on slabs in the DFT code, with no zero-point terms. A learned potential proposed the structures, r²SCAN+rVV10 converged them, and any other method is a single point on those. This sort of step missed our check against measurements. Against 6 measured barriers to the desorption of H₂ from Si, Ge and diamond, and of HCl and HBr from Ge, with zero-point terms added and the lowest of our mechanisms for each, r²SCAN+rVV10 was off by 0.33 eV on average (15% of their mean size), and too high in 4. On the same structures the error was 0.34 eV (15%) in HSE06-D3(BJ), 0.43 eV (19%) in rev-vdW-DF2, 0.49 eV (21%) in RPBE. Of 8 differences over 0.3 eV between those cases, r²SCAN+rVV10 had the right sign in 8, and was off by 0.63 eV (39%) on average. Most of the references rest on desorption peaks with an assumed prefactor, and are uncertain by about 15%. The largest misses, on diamond, are each for one mechanism. RPBE has no dispersion term, so can put a state that dispersion binds, as it does a large adsorbed molecule, far too high. The methods' agreement is therefore also counted without it. A value “on a cluster” is a hybrid's on the slab, corrected to the named method on a cluster that is cut from it, and so isn't independent of that hybrid's."}, {"for": ["(111), at two neighbouring top atoms (Ge–I and Ge–H)"], "about": "Plane-wave PAW DFT on slabs in the DFT code, with no zero-point terms. A learned potential proposed the structures, r²SCAN+rVV10 converged them, and any other method is a single point on those. This sort of step missed our check against measurements. Against 6 measured barriers to the desorption of H₂ from Si, Ge and diamond, and of HCl and HBr from Ge, with zero-point terms added and the lowest of our mechanisms for each, r²SCAN+rVV10 was off by 0.33 eV on average (15% of their mean size), and too high in 4. On the same structures the error was 0.34 eV (15%) in HSE06-D3(BJ), 0.43 eV (19%) in rev-vdW-DF2, 0.49 eV (21%) in RPBE. Of 8 differences over 0.3 eV between those cases, r²SCAN+rVV10 had the right sign in 8, and was off by 0.63 eV (39%) on average. Most of the references rest on desorption peaks with an assumed prefactor, and are uncertain by about 15%. The largest misses, on diamond, are each for one mechanism. RPBE has no dispersion term, so can put a state that dispersion binds, as it does a large adsorbed molecule, far too high. The methods' agreement is therefore also counted without it."}], "members": [{"member": "(001)-2×1, at the two atoms of one dimer (Ge–I and Ge–H)", "r²SCAN+rVV10": 2.43, "HSE06-D3(BJ)": 2.51, "rev-vdW-DF2": 2.02, "RPBE": 1.67, "ωB97M-V on a cluster": 2.51}, {"member": "(110), at two bonded surface atoms (Ge–I and Ge–H)", "r²SCAN+rVV10": 2.4, "CCSD(T) on a cluster": 2.5, "HSE06-D3(BJ)": 2.52, "rev-vdW-DF2": 1.96, "RPBE": 1.49, "ωB97M-V on a cluster": 2.52}, {"member": "(111), at two neighbouring top atoms (Ge–I and Ge–H)", "r²SCAN+rVV10": 2.73, "HSE06-D3(BJ)": 2.86, "rev-vdW-DF2": 2.26, "RPBE": 1.87}], "agreement": {"margin": 0.03, "all methods but RPBE and ωB97M-V on a cluster and CCSD(T) on a cluster": {"on_each_member's_sign": {"agree": 3, "disagree": 0}, "on_each_pair's_order": {"agree": 2, "disagree": 0, "too_close_to_tell": 1}}, "all methods": {"on_each_member's_sign": {"agree": 3, "disagree": 0}, "on_each_pair's_order": {"agree": 2, "disagree": 0, "too_close_to_tell": 1}}, "HSE06-D3(BJ) against r²SCAN+rVV10": {"on_each_member's_sign": {"agree": 3, "disagree": 0}, "on_each_pair's_order": {"agree": 2, "disagree": 0, "too_close_to_tell": 1}, "mean_difference": 0.11, "mean_absolute_difference_as_percent_of_the_mean_size": 4.4, "mean_absolute_difference_in_changes_between_members_as_percent_of_their_mean_size": 15.2}, "rev-vdW-DF2 against r²SCAN+rVV10": {"on_each_member's_sign": {"agree": 3, "disagree": 0}, "on_each_pair's_order": {"agree": 2, "disagree": 0, "too_close_to_tell": 1}, "mean_difference": -0.44, "mean_absolute_difference_as_percent_of_the_mean_size": 17.5, "mean_absolute_difference_in_changes_between_members_as_percent_of_their_mean_size": 18.2}, "RPBE against r²SCAN+rVV10": {"on_each_member's_sign": {"agree": 3, "disagree": 0}, "on_each_pair's_order": {"agree": 2, "disagree": 0, "too_close_to_tell": 1}, "mean_difference": -0.843, "mean_absolute_difference_as_percent_of_the_mean_size": 33.5, "mean_absolute_difference_in_changes_between_members_as_percent_of_their_mean_size": 45.5}, "ωB97M-V on a cluster against r²SCAN+rVV10": {"on_each_member's_sign": {"agree": 2, "disagree": 0}, "on_each_pair's_order": {"agree": 0, "disagree": 0, "too_close_to_tell": 1}, "mean_difference": 0.1, "mean_absolute_difference_as_percent_of_the_mean_size": 4.1, "mean_absolute_difference_in_changes_between_members_as_percent_of_their_mean_size": 133.3}}}]}